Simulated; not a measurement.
{"formula": "Sb2S3", "space_group": "Pnma", "property": "a dopant's or impurity's charge states, levels and formation energy", "of": {"defect": "interstitial O"}, "series": ["Guests between the atoms in Sb2S3 (Pnma)", "O between the atoms in different crystals"], "results": {"r²SCAN+rVV10": {"method": {"name": "r²SCAN+rVV10 supercell at one k-point, searched from several starting structures in PBEsol, corrected for its size, and set against HSE06's band edges, with the energies of the states that are stable or nearly so from a larger supercell of 120 atoms at four k-points", "program": "VASP 6.6.1 for the supercells and the alignment of the band edges, and our DFT code for the host's permittivities, gap in HSE06 and competing phases, with our own scripts for the search, the relaxations and the size correction", "known_error": "As it's run here, against 10 measured levels of interstitials (all in Si or Ge), this method was 0.08 eV off on average, or 7% of the gap (18% at worst), where guessing mid-gap is 27% off. Any that it didn't find in the gap (2) count as at its edge. That passed our mark. The tests of the method as it's run here weren't blind: the calculation, and our rules for which values count, were refined after results on those cases had been seen, though nothing was fitted to them. Formation energies were checked only for 8 interstitial 3d metals in Si, and were 0.43 eV (16%) from measured ones on average, and mostly too low.", "formation_energies": "They are VASP's, all raised by 0.16 eV, which is our DFT code's difference from it on single points at a charge of −2, each with its own elements. That is because VASP's PAW files here are lighter."}, "values": {"host_band_gap_in_HSE06_eV": 1.83, "stable_charges": [4, 0, -2], "further_charges_may_be_stable": true, "transition_levels": [{"charges": "+4/0", "above_valence_band_eV": 0.53, "below_conduction_band_eV": 1.3}, {"charges": "0/-2", "above_valence_band_eV": 0.68, "below_conduction_band_eV": 1.15}], "formation_energy_with_fermi_level_at_valence_band_top_eV": {"+4": -0.81, "+3": 0.0, "+1": 1.28, "0": 1.29, "-1": 2.59, "-2": 2.64}, "formation_energy_with_fermi_level_in_mid_gap_eV": 0.82, "growth_for_these_energies": {"favours_the_defect": "most", "chemical_potentials_from_elements_at_0_K_eV": {"O": -1.96}, "in_equilibrium_with": ["elemental S", "solid SbO₂ from the Materials Project"]}, "capture_of_a_carrier": {"check_of_the_relaxation_energy": {"method": "r²SCAN+rVV10 in VASP, on its own structures, corrected for each cell's size", "in_the_first_supercell_at_one_k_point_eV": 0.24, "in_120_atoms_with_four_k_points_eV": 0.36}, "doubt": "In r²SCAN+rVV10 a larger supercell with four k-points makes the relaxation energy 50% higher. Neither cell's value is known to be right. This capture's own is the first cell's, so it and the distance, Huang–Rhys factor, barrier and emission that go with it can't be trusted. The zero-phonon line doesn't depend on it.", "charge_before": 4, "captures": "electron", "zero_phonon_line_eV": 1.01, "relaxation_energy_eV": 0.24, "mean_phonon_energy_meV": 33, "huang_rhys_factor": null, "classical_barrier_to_nonradiative_capture_eV": null, "emission_peak_if_radiative_eV": null, "emission_width_at_300_K_eV": null}}, "bader_charges": {"method": "Bader's partition of r²SCAN+rVV10's density in our DFT code, on VASP's structures and spins, in units of e. They are usually much smaller than formal charges.", "by_the_cell's_charge": {"+4": {"guest": -1.25, "nearest_neighbours": [{"element": "S", "count": 1, "mean_charge": 0.99, "in_the_perfect_crystal": -0.86}]}, "0": {"guest": -1.21, "nearest_neighbours": [{"element": "S", "count": 1, "mean_charge": 0.24, "in_the_perfect_crystal": -0.82}]}, "−2": {"guest": -1.29, "nearest_neighbours": [{"element": "Sb", "count": 3, "mean_charge": 1.44, "in_the_perfect_crystal": 1.28}]}}}, "second_code": {"method": "Our DFT code repeated the stable states in r²SCAN+rVV10 as single points on VASP's structures and spins, with its own PAW files and its own energies of the elements. It then searched each for a lower electronic state, with the spin free and the atoms held. The structures, the band edges, any change in a larger supercell and any hydrogen-like estimate are taken from the first calculation, so those aren't checked.", "levels_above_valence_band": {"(+4/0)": {"VASP_eV": 0.53, "dft_eV": 0.54, "difference_as_percent_of_the_gap": 0.6}, "(0/−2)": {"VASP_eV": 0.68, "dft_eV": 0.69, "difference_as_percent_of_the_gap": 0.7}}, "formation_energy_from_the_elements_in_mid_gap": {"dft_eV": -1.14, "difference_as_percent": 12.1}, "search_by_charge": {"+4": "It found no state more than 0.05 eV lower.", "0": "It found no state more than 0.05 eV lower.", "−2": "It found no state more than 0.05 eV lower."}}}, "HSE06": {"method": {"name": "HSE06 supercell at one k-point, with the atoms relaxed from where r²SCAN+rVV10 left them after a search in PBEsol, and corrected for its size, with r²SCAN+rVV10's changes of energy in a larger supercell of 120 atoms at four k-points", "program": "Our DFT code, after the semilocal runs in VASP 6.6.1, with our own scripts for the search, the relaxations and the size correction", "known_error": "As it's run here, against 9 measured levels of interstitials (all in Si or Ge), this method was 0.13 eV off on average, or 12% of the gap (28% at worst), where guessing mid-gap is 26% off. Any that it didn't find in the gap (2) count as at its edge. That missed our pass mark, since it lacked over a fifth of the levels. It gave no value for 1 more. The tests of the method as it's run here weren't blind: the calculation, and our rules for which values count, were refined after results on those cases had been seen, though nothing was fitted to them."}, "values": {"host_band_gap_eV": 1.84, "stable_charges": [4, 0, -2], "further_charges_may_be_stable": true, "transition_levels": [{"charges": "+4/0", "above_valence_band_eV": 0.53, "below_conduction_band_eV": 1.31}, {"charges": "0/-2", "above_valence_band_eV": 0.8, "below_conduction_band_eV": 1.04}]}}, "DD-RSH-CAM": {"method": {"name": "DD-RSH-CAM supercell at one k-point, with the atoms relaxed from where r²SCAN+rVV10 left them after a search in PBEsol, and corrected for its size, with r²SCAN+rVV10's changes of energy in a larger supercell of 120 atoms at four k-points", "program": "Our DFT code, after the semilocal runs in VASP 6.6.1, with our own scripts for the search, the relaxations and the size correction", "known_error": "As it's run here, against 9 measured levels of interstitials (all in Si or Ge), this method was 0.23 eV off on average, or 20% of the gap (54% at worst), and mostly too high, where guessing mid-gap is 26% off. Any that it didn't find in the gap (2) count as at its edge. That missed our pass mark, since it lacked over a fifth of the levels. It gave no value for 1 more. The tests of the method as it's run here weren't blind: the calculation, and our rules for which values count, were refined after results on those cases had been seen, though nothing was fitted to them."}, "values": {"host_band_gap_eV": 1.81, "stable_charges": [4, 0, -2], "further_charges_may_be_stable": true, "transition_levels": [{"charges": "+4/0", "above_valence_band_eV": 0.53, "below_conduction_band_eV": 1.28}, {"charges": "0/-2", "above_valence_band_eV": 0.82, "below_conduction_band_eV": 0.99}]}}}, "formation_energy_from_the_elements_in_mid_gap": {"about": "The guest comes from its element at 0 K, and any atom that it replaces returns to its own, so no compound limits their chemical potentials. The Fermi level is in the middle of HSE06's gap, and each method has its own lowest charge there. The elements have r²SCAN's structures and magnetic orders in each method, but for weak moments and moves worth under 0.05 eV, and any change that r²SCAN found in a larger supercell is added in each. Unless it's noted otherwise, the r²SCAN and rev-vdW-DF2 values are VASP's, shifted by our DFT code's difference from it on single points in r²SCAN. The HSE06 value comes from the same code and supercells as its levels, with no dispersion forces. The rev-vdW-DF2 value comes from single points in VASP on r²SCAN's structures and spins, at each charge within 0.5 eV of the lowest in r²SCAN. HSE06's and rev-vdW-DF2's formation energies haven't been checked against measurements.", "r²SCAN+rVV10": {"program": "VASP, shifted towards our DFT code", "charge": -2, "energy_eV": -1.14}, "HSE06": {"program": "our DFT code", "charge": -2, "energy_eV": -0.66, "by_charge_with_fermi_level_at_valence_band_top_eV": {"+4": -2.54, "0": -0.42, "−2": 1.17}}, "rev-vdW-DF2": {"program": "VASP, shifted towards our DFT code", "charge": -2, "energy_eV": -1.17}, "agreement": {"on_the_sign": "they agree", "spread_eV": 0.51, "spread_as_percent_of_the_mean_size": 52}}, "explaining_quantities": {"about": "These are for the first supercell, and the charges that came out stable, except those whose energy is only an estimate. Each functional relaxes from the last one's structure, and stops once it's predicted to gain under 8 meV more (16 in r²SCAN, after its first step), so distances may be a few hundredths of an Å off its own minimum, or still the last one's. One k-point can split bonds that should be equal, by as much as 6% for a soft centre in a narrow gap, and so a splitting of that size doesn't show a real distortion. A guest's move off its site may be false too. Orbitals are Kohn–Sham ones at the supercell's one k-point, which misses the band edges, and count from that functional's own valence-band top with no correction for the cell's charge, so they aren't transition levels. The nearest atoms needn't all be bonded.", "host_band_edges_on_r²SCAN+rVV10's_structure_with_the_mean_potentials_aligned": {"r²SCAN+rVV10": {"valence_band_top_eV": 0.0, "conduction_band_bottom_eV": 1.45}, "HSE06": {"valence_band_top_eV": -0.23, "conduction_band_bottom_eV": 1.6}}, "host_static_permittivity_in_r²SCAN_principal_values": [11.1, 76.5, 126.2], "r²SCAN+rVV10": {"moments_and_shares": "within VASP's atomic spheres", "by_charge": {"+4": {"nearest_atoms_Å": {"S": [1.51, 2.94], "Sb": [2.77, 3.15]}, "largest_move_of_a_host_atom_Å": 1.74, "the_cell's_moment_μB": 0, "highest_filled_orbital": {"eV": -0.13, "percent_on_the_guest": 0}, "lowest_empty_orbital": {"eV": 0.74, "percent_on_the_guest": 12}}, "0": {"nearest_atoms_Å": {"S": [1.62, 2.98, 3.17], "Sb": [2.12]}, "largest_move_of_a_host_atom_Å": 0.51, "the_cell's_moment_μB": 0, "highest_filled_orbital": {"eV": -0.07, "percent_on_the_guest": 10}, "lowest_empty_orbital": {"eV": 1.77, "percent_on_the_guest": 0}}, "-2": {"nearest_atoms_Å": {"Sb": [2.1, 2.11, 2.2], "S": [2.95]}, "largest_move_of_a_host_atom_Å": 0.78, "the_cell's_moment_μB": 0, "highest_filled_orbital": {"eV": -0.06, "percent_on_the_guest": 0}, "lowest_empty_orbital": {"eV": 1.74, "percent_on_the_guest": 0}}}}, "HSE06": {"moments_and_shares": "Hirshfeld's and Voronoi's, in our DFT code", "by_charge": {"+4": {"nearest_atoms_Å": {"S": [1.49, 2.91], "Sb": [2.86, 3.18]}, "largest_move_of_a_host_atom_Å": 1.8, "the_cell's_moment_μB": 0, "highest_filled_orbital": {"eV": -0.17, "percent_on_the_guest": 0}, "lowest_empty_orbital": {"eV": 1.21, "percent_on_the_guest": 9}}, "0": {"nearest_atoms_Å": {"S": [1.6, 3.01, 3.19], "Sb": [2.11]}, "largest_move_of_a_host_atom_Å": 0.52, "the_cell's_moment_μB": 0, "highest_filled_orbital": {"eV": -0.12, "percent_on_the_guest": 6}, "lowest_empty_orbital": {"eV": 2.2, "percent_on_the_guest": 0}}, "-2": {"nearest_atoms_Å": {"Sb": [2.07, 2.08, 2.21], "S": [2.93]}, "largest_move_of_a_host_atom_Å": 0.87, "the_cell's_moment_μB": 0, "highest_filled_orbital": {"eV": -0.11, "percent_on_the_guest": 0}, "lowest_empty_orbital": {"eV": 2.17, "percent_on_the_guest": 0}}}}, "DD-RSH-CAM": {"moments_and_shares": "Hirshfeld's and Voronoi's, in our DFT code", "by_charge": {"+4": {"nearest_atoms_Å": {"S": [1.47, 2.9], "Sb": [2.86, 3.17]}, "largest_move_of_a_host_atom_Å": 1.79, "the_cell's_moment_μB": 0, "highest_filled_orbital": {"eV": -0.18, "percent_on_the_guest": 0}, "lowest_empty_orbital": {"eV": 1.26, "percent_on_the_guest": 8}}, "0": {"nearest_atoms_Å": {"S": [1.59, 3.01, 3.19], "Sb": [2.08]}, "largest_move_of_a_host_atom_Å": 0.51, "the_cell's_moment_μB": 0, "highest_filled_orbital": {"eV": -0.14, "percent_on_the_guest": 4}, "lowest_empty_orbital": {"eV": 2.18, "percent_on_the_guest": 0}}, "-2": {"nearest_atoms_Å": {"Sb": [2.07, 2.07, 2.19], "S": [2.93]}, "largest_move_of_a_host_atom_Å": 0.86, "the_cell's_moment_μB": 0, "highest_filled_orbital": {"eV": -0.12, "percent_on_the_guest": 0}, "lowest_empty_orbital": {"eV": 2.15, "percent_on_the_guest": 0}}}}}, "structure": {"host": {"relaxed_in": "r²SCAN+rVV10", "relaxed_by": "our DFT code", "cell": {"a": 11.467, "b": 3.841, "c": 11.223}, "sites": [["Sb", "4c", 0.029, 0.25, 0.1735], ["Sb", "4c", 0.3524, 0.25, 0.9652], ["S", "4c", 0.0497, 0.25, 0.6223], ["S", "4c", 0.2047, 0.25, 0.3092], ["S", "4c", 0.3759, 0.25, 0.561]], "starting_structure": "a calculated one from the Materials Project"}, "defect_in_r²SCAN+rVV10": {"supercell_vectors_Å": [[0.0, 0.0, -11.223], [0.0, -11.467, 0.0], [-11.522, 0.0, 0.0]], "the_16_nearest_atoms_from_the_guest_by_charge_Å": {"+4": [["S", 0.78, 0.21, -1.27], ["Sb", -1.72, -1.26, 1.78], ["S", -0.14, 1.41, -2.57], ["Sb", -1.81, 2.52, -0.58], ["Sb", 2.35, -1.3, 1.9], ["Sb", 0.32, -2.12, -2.58], ["S", -1.57, -2.92, -1.12], ["S", -1.52, 0.86, 3.04], ["S", -3.55, -0.22, 0.36], ["Sb", 2.34, 2.68, -0.54], ["S", 0.28, 3.66, 1.09], ["S", 2.13, 0.84, 3.09], ["S", 2.21, -3.0, -1.13], ["S", 4.11, -0.23, 0.38], ["S", 0.32, -2.17, 3.96], ["Sb", -3.51, -1.83, -2.27]], "0": [["S", -1.44, 0.41, -0.62], ["Sb", 1.03, 1.04, 1.53], ["S", 2.92, 0.54, -0.18], ["S", -1.17, -1.42, 2.58], ["Sb", -1.11, -3.14, -0.04], ["S", 0.78, -2.25, -2.36], ["S", 0.74, 3.26, 0.44], ["Sb", -1.09, 2.66, -1.83], ["S", 0.84, 1.48, -2.96], ["Sb", -3.0, 1.23, 1.48], ["S", 2.69, -1.41, 2.58], ["Sb", 2.73, 2.58, -1.7], ["Sb", 2.72, -3.14, -0.06], ["S", -1.07, 2.34, 3.37], ["Sb", -1.16, -1.13, -4.08], ["S", -3.06, -2.25, -2.37]], "-2": [["Sb", 1.69, 1.24, 0.12], ["Sb", -1.72, 1.21, 0.1], ["Sb", 0.0, -2.11, -0.64], ["S", -1.99, 0.03, -2.17], ["S", -0.03, 2.86, -0.7], ["S", -2.02, -1.95, 0.91], ["S", 2.02, 0.06, -2.17], ["S", 2.02, -1.96, 0.91], ["S", 0.02, 0.91, 2.95], ["Sb", 0.01, 1.21, -3.63], ["S", 0.02, -2.89, 3.58], ["S", -1.92, 3.77, 2.06], ["S", 1.93, 3.77, 2.06], ["S", -0.01, -4.75, 0.07], ["Sb", 3.87, -2.65, -0.98], ["Sb", -3.87, -2.65, -0.99]]}}}, "notes": {"on all the methods": ["Charges from +4 to −2 were calculated, in a supercell of 60 atoms whose images lie 11.2 Å apart. There, at one mean-value k-point, away from Γ, VASP relaxed 226 defect structures with PBEsol, and then, with r²SCAN+rVV10, the best at each charge that the defect held. A relaxation stops, often at its first step in the second functional, once it is predicted to gain under 4 meV more in the first or 8 meV in the second (16 after its first step), and that gain is counted. One that runs out of steps may have up to 50 meV left. The size correction (after Kumagai and Oba) uses a static permittivity of 11 to 126 by axis. Of the structures in PBEsol, 144 began from random places, at charges of +4, +3, +2, +1, 0, −1 and −2, and 37 of these came to no usable end. An earlier best structure at each such charge was also relaxed further in PBEsol, towards a tolerance of 0.2 meV. Where PBEsol left other forms near the best there, the lowest few were relaxed in r²SCAN+rVV10 too. Last, eleven in PBEsol began from the best structure of a nearby charge. That stage, with its finds carried to nearby charges, lowered the first supercell's own state by 0.18 eV at +2 and 0.12 eV at 0. Since the first supercell's size can decide between close structures, one more of them, at a charge of +4, was relaxed in r²SCAN+rVV10 in a larger one too. No clearly lower state came of that.", "At a charge of +4 and +2 at least one starting structure didn't settle, or moved atoms too far out for this cell, and is left out.", "Only its likeliest places and some random ones were calculated, so a lower one may have been missed.", "A guest that takes a host atom's site, and leaves that atom between the others, can count as this defect too, but the search often misses such forms. The values aren't compared with those of the two as separate defects, which may cost less.", "At a charge of +4 it has in effect taken one S's site in the first supercell, so the atom without a site is the host's.", "Only the nearest neighbours are listed, so longer bonds may be left out.", "Every value leaves out spin–orbit coupling, which in r²SCAN+rVV10 narrows the host's gap by 0.06 eV (4%).", "The host was relaxed with its symmetry kept. On a coarser k-mesh that both codes took, VASP's gap with the supercell's PAW files differs from our DFT code's in HSE06 by −0.042 eV (−2.3%), and in DD-RSH-CAM by −0.082 eV (−4.5%). The conduction-band bottom is set by our DFT code's gap, so depths below it from VASP's cells would change by as much against VASP's own.", "DD-RSH-CAM's share of exact exchange comes from the electronic permittivity in r²SCAN, and wasn't made self-consistent. Fitted to the screening in the random-phase approximation on r²SCAN's bands, its inverse range is 1.24 Å⁻¹.", "The search can still miss a lower structure. In 91 settled defects of a random sample, twelve further random starting structures at each charge that they held lowered the least energy at some Fermi level by over 0.1 eV in 11, in r²SCAN's first supercell. The median of those falls was 0.4 eV (17% of the gap), and the largest 1.9 eV. Counting unstable charges too, 27 of 424 states fell by over 0.1 eV. This record's search had one more round than was tested there, and how often that still misses a structure wasn't measured.", "At a charge of +2 and 0, the search's last stage replaced its earlier state, for a gain of under 0.5 eV. That earlier state could still be the lower in a larger supercell or a hybrid.", "To scale any error here, 0.1 eV is 5.5% of this crystal's gap in HSE06. The tests and other runs of ours that the methods' notes cite mostly used earlier builds of the programs."], "on r²SCAN+rVV10": ["Aligned by the mean electrostatic potential, HSE06's valence-band top lies 0.23 eV below r²SCAN+rVV10's, and its conduction-band bottom 0.15 eV above r²SCAN+rVV10's, whose gap is 1.45 eV with the supercell's settings. Unless it is said below, a deep level stays put while those edges move, so its depth changes by that edge's shift.", "With r²SCAN+rVV10, VASP also relaxed the states that are stable or nearly so in a larger supercell, of 120 atoms whose images lie 16.0 Å apart, and corrected them likewise. That changed their energies by +0.26 eV at +4, +0.18 eV at +3, −0.01 eV at +2, 0.00 eV at +1, +0.01 eV at 0, 0.00 eV at −1 and +0.12 eV at −2. In that cell they and the perfect crystal were last relaxed with four k-points in place of one, which by itself changed their energies by up to 0.01 eV, except that a state with a trapped or a widely spread carrier kept one, and takes that change from a state without it. The results include those changes, while the structures and the relaxation that follows a capture are the first cell's. Any other charge takes the change of the nearest one that was repeated. Counting from the valence-band top, the first cell alone gave (+4/0) at 0.59 eV; (0/−2) at 0.62 eV. A still larger cell might move the formation energy by up to as much again, either way.", "The level (+4/0) takes more than one electron at once (negative U), and there the charge +3 lies 0.29 eV higher, +2 lies 0.10 eV higher and +1 lies 0.51 eV higher. The level (0/−2) takes more than one electron at once (negative U), and there the charge −1 lies 0.62 eV higher.", "At a charge of −2, it has 3 Sb at 2.10 to 2.20 Å, and 2 Sb atoms have moved 0.7 to 0.8 Å towards it. At a charge of 0, it has 1 S at 1.62 Å. At a charge of +4, it has 1 S at 1.51 Å, and one S atom has moved 1.7 Å away from it, and two S have formed a bond of 1.99 Å.", "At a charge of +2 it or the atoms near it can rearrange, but the best such structure that was found misses being stable by 0.10 eV where it comes nearest: it has 1 S at 1.65 Å, and one S atom has moved 1.2 Å away from it, and two S have formed a bond of 2.05 Å.", "From its element at 0 K, whatever else that would form, it costs 1.96 eV less.", "At a charge of +4 the defect can capture an electron from the conduction-band bottom, which frees 1.01 eV. The atoms then move, by 3.5 amu^½ Å in mass-weighted distance, and give 0.24 eV to phonons. Of that relaxation, 0.03 eV is the correction for the cell's size, mostly for the ions' polarisation beyond it. The motion and its forces are only those within the cell. By the forces that set off that motion, the phonons' mean energy is 33 meV. Any error in HSE06's gap passes into these energies. This capture is at the level (+4/+3), 0.81 eV above the valence-band top and 1.01 eV below the conduction-band bottom. That isn't among the levels above, since the state at a charge of +3 misses being stable by 0.29 eV where it comes nearest. In that state, with one unpaired electron and 50% of the atoms' spin on one S and one O, it has 1 S at 1.53 Å, and one S atom has moved 1.5 Å away from it, and two S have formed a bond of 2.04 Å. In our tests of an earlier version of this method in GaN, emission peaks were 0.15 to 0.9 eV too low, or 4 to 26% of its gap. In r²SCAN+rVV10 a larger supercell with four k-points makes the relaxation energy 50% higher. Neither cell's value is known to be right. This capture's own is the first cell's, so it and the distance, Huang–Rhys factor, barrier and emission that go with it can't be trusted. The zero-phonon line doesn't depend on it.", "O₂ is taken as no richer than at 1000 K and 1 bar, and all else is at 0 K. With the Fermi level less than 0.20 eV above the valence-band top, or less than 0.50 eV below the conduction-band bottom, its energy is below zero, so it would form until it had pushed the Fermi level back.", "The chemical potentials rest on energies at 0 K in r²SCAN+rVV10, by our DFT code, of the elements, the host and any competing phases, each relaxed within its symmetry and searched for lower magnetic states in small cells. Those phases were picked from lists of known and predicted crystals by earlier calculations and learned potentials' estimates, so one may have been missed. Unmeasured cells that seem to be only the host with a little of the guest weren't counted."], "on HSE06": ["Our DFT code then relaxed the perfect cell and seven of the defect's structures in HSE06, on the same lattice but without dispersion forces. The perfect cell's atoms moved by up to 0.03 Å, which gained 0.14 eV, and the defect's structures were given the same moves beforehand. The valence-band top and the gap of 1.84 eV are HSE06's by our DFT code for the crystal's own cell, whose atoms were relaxed likewise, but on a k-mesh and with its symmetry kept. That widened the gap by 0.01 eV.", "At each structure's end our DFT code searched for a lower electronic state, with the net spin free. The atoms were held in that search, so it can miss a state that is lower only once they have moved. For the states that count it found none more than 0.03 eV lower.", "With r²SCAN+rVV10, VASP also relaxed the states that are stable or nearly so in a larger supercell, of 120 atoms whose images lie 16.0 Å apart, and corrected them likewise. That changed their energies by +0.26 eV at +4, +0.18 eV at +3, −0.01 eV at +2, 0.00 eV at +1, +0.01 eV at 0, 0.00 eV at −1 and +0.12 eV at −2. In that cell they and the perfect crystal were last relaxed with four k-points in place of one, which by itself changed their energies by up to 0.01 eV, except that a state with a trapped or a widely spread carrier kept one, and takes that change from a state without it. HSE06 wasn't run in that cell, and its energies at those charges are given the same changes. Any other charge takes the change of the nearest one that was repeated.", "As the Fermi level rises through the gap, the defect's charge goes from +4 to 0, then −2. (+4/0) lies 0.53 eV above the valence-band top and 1.31 eV below the conduction-band bottom. It takes more than one electron at once (negative U), and there the charge +3 lies 0.25 eV higher, +2 lies 0.02 eV higher and +1 lies 0.34 eV higher. (0/−2) lies 0.80 eV above the valence-band top and 1.04 eV below the conduction-band bottom. It takes more than one electron at once (negative U), and there the charge −1 lies 0.65 eV higher.", "Counting from the valence-band top, the study from r²SCAN+rVV10's energies, in HSE06's gap of 1.83 eV on r²SCAN's structure, has (+4/0) at 0.53 eV; (0/−2) at 0.68 eV.", "At a charge of −2, it has 3 Sb at 2.07 to 2.21 Å, and 2 Sb atoms have moved 0.8 to 0.9 Å towards it. At a charge of 0, it has 1 S at 1.60 Å. At a charge of +4, it has 1 S at 1.49 Å, and one S atom has moved 1.8 Å off its site, and two S have formed a bond of 1.98 Å.", "At a charge of +2 it can rearrange, but the best such structure that was found misses being stable by 0.02 eV where it comes nearest: it has 1 S at 1.63 Å, and one S atom has moved 1.2 Å away from it, and two S have formed a bond of 2.06 Å.", "The defect's own relaxation in HSE06 gained 0.06 eV at +4, 0.04 eV at +3, 0.04 eV at +2, 0.05 eV at +1, 0.03 eV at 0, 0.09 eV at −1 and 0.08 eV at −2.", "The following capture's numbers are only for information, and aren't settled, since one of its two states isn't counted as stable. At a charge of +4 the defect can capture an electron from the conduction-band bottom, which frees 1.05 eV. The atoms then move, by 4.1 amu^½ Å in mass-weighted distance, and give 0.33 eV to phonons, so the emission peaks at 0.72 eV. Of that relaxation, 0.02 eV is the correction for the cell's size, mostly for the ions' polarisation beyond it. The motion and its forces are only those within the cell. By the forces that set off that motion, the phonons' mean energy is 37 meV, and so the Huang–Rhys factor is 9.0. That makes the band 0.26 eV wide at half its height in the cold, and 0.33 eV at 300 K. The two states' parabolas cross 0.40 eV up, which is the classical barrier to capture without light. Any error in HSE06's gap passes into these energies. This capture is at the level (+4/+3), 0.78 eV above the valence-band top and 1.05 eV below the conduction-band bottom. That isn't among the levels above, since the state at a charge of +3 misses being stable by 0.25 eV where it comes nearest. In that state, with one unpaired electron and 49% of the atoms' spin on one S and one O, it has 1 S at 1.51 Å, and one S atom has moved 1.5 Å away from it, and two S have formed a bond of 2.03 Å."], "on DD-RSH-CAM": ["Our DFT code then relaxed the perfect cell and seven of the defect's structures in DD-RSH-CAM, on the same lattice but without dispersion forces. The perfect cell's atoms moved by up to 0.03 Å, which gained 0.10 eV, and the defect's structures were given the same moves beforehand. The valence-band top and the gap of 1.81 eV are DD-RSH-CAM's by our DFT code for the crystal's own cell, whose atoms were relaxed likewise, but on a k-mesh and with its symmetry kept. That widened the gap by 0.01 eV. DD-RSH-CAM's share of exact exchange falls from 100% at short range to 9% at long range, which is the inverse of the crystal's electronic permittivity, and is half way between at 0.4 Å.", "At each structure's end our DFT code searched for a lower electronic state, with the net spin free. The atoms were held in that search, so it can miss a state that is lower only once they have moved. For the states that count it found none more than 0.03 eV lower.", "With r²SCAN+rVV10, VASP also relaxed the states that are stable or nearly so in a larger supercell, of 120 atoms whose images lie 16.0 Å apart, and corrected them likewise. That changed their energies by +0.26 eV at +4, +0.18 eV at +3, −0.01 eV at +2, 0.00 eV at +1, +0.01 eV at 0, 0.00 eV at −1 and +0.12 eV at −2. In that cell they and the perfect crystal were last relaxed with four k-points in place of one, which by itself changed their energies by up to 0.01 eV, except that a state with a trapped or a widely spread carrier kept one, and takes that change from a state without it. DD-RSH-CAM wasn't run in that cell, and its energies at those charges are given the same changes. Any other charge takes the change of the nearest one that was repeated.", "As the Fermi level rises through the gap, the defect's charge goes from +4 to 0, then −2. (+4/0) lies 0.53 eV above the valence-band top and 1.28 eV below the conduction-band bottom. It takes more than one electron at once (negative U), and there the charge +3 lies 0.27 eV higher, +2 lies 0.03 eV higher and +1 lies 0.33 eV higher. (0/−2) lies 0.82 eV above the valence-band top and 0.99 eV below the conduction-band bottom. It takes more than one electron at once (negative U), and there the charge −1 lies 0.64 eV higher.", "Counting from the valence-band top, the study from r²SCAN+rVV10's energies, in HSE06's gap of 1.8 eV, has (+4/0) at 0.53 eV; (0/−2) at 0.68 eV. That puts (+4/0) 1.30 eV and (0/−2) 1.15 eV below HSE06's conduction-band bottom.", "At a charge of −2, it has 3 Sb at 2.07 to 2.19 Å, and 2 Sb atoms have moved 0.8 to 0.9 Å towards it. At a charge of 0, it has 1 S at 1.59 Å. At a charge of +4, it has 1 S at 1.47 Å, and one S atom has moved 1.8 Å off its site, and two S have formed a bond of 1.98 Å.", "At a charge of +2 it can rearrange, but the best such structure that was found misses being stable by 0.03 eV where it comes nearest: it has 1 S at 1.61 Å, and one S atom has moved 1.2 Å away from it, and two S have formed a bond of 2.05 Å.", "The defect's own relaxation in DD-RSH-CAM gained 0.06 eV at +4, 0.05 eV at +3, 0.05 eV at +2, 0.06 eV at +1, 0.06 eV at 0, 0.08 eV at −1 and 0.08 eV at −2.", "The following capture's numbers are only for information, and aren't settled, since one of its two states isn't counted as stable. At a charge of +4 the defect can capture an electron from the conduction-band bottom, which frees 1.01 eV. The atoms then move, by 4.1 amu^½ Å in mass-weighted distance, and give 0.32 eV to phonons, so the emission peaks at 0.70 eV. Of that relaxation, 0.02 eV is the correction for the cell's size, mostly for the ions' polarisation beyond it. The motion and its forces are only those within the cell. By the forces that set off that motion, the phonons' mean energy is 34 meV, and so the Huang–Rhys factor is 9.2. That makes the band 0.25 eV wide at half its height in the cold, and 0.32 eV at 300 K. The two states' parabolas cross 0.38 eV up, which is the classical barrier to capture without light. Any error in DD-RSH-CAM's gap passes into these energies. This capture is at the level (+4/+3), 0.80 eV above the valence-band top and 1.01 eV below the conduction-band bottom. That isn't among the levels above, since the state at a charge of +3 misses being stable by 0.27 eV where it comes nearest. In that state, with one unpaired electron and 49% of the atoms' spin on one S and one O, it has 1 S at 1.50 Å, and one S atom has moved 1.5 Å away from it, and two S have formed a bond of 2.02 Å."]}, "run_times": ["HSE06 single point, with a search for lower states, in our DFT code, 2 runs (60 to 61 atoms): 1,163 to 1,429 s each on 8 vCPUs (Intel Xeon).", "HSE06 relaxation, with a search for lower states, in our DFT code, 8 runs (60 to 61 atoms): 548 to 2,514 s each on 8 vCPUs (AMD EPYC, Intel Xeon).", "HSE06 band edges of the host in our DFT code, 2 runs (20 atoms): 57 to 107 s each on 16 vCPUs (AMD EPYC).", "HSE06 relaxation of the host's own cell in our DFT code (20 atoms): 162 s on 8 vCPUs (Intel Xeon).", "DD-RSH-CAM single point, with a search for lower states, in our DFT code, 2 runs (60 to 61 atoms): 615 to 1,080 s each on 8 vCPUs (AMD EPYC, Intel Xeon).", "DD-RSH-CAM relaxation, with a search for lower states, in our DFT code, 8 runs (60 to 61 atoms): 801 to 2,146 s each on 8 vCPUs (AMD EPYC, Intel Xeon).", "DD-RSH-CAM band edges of the host in our DFT code, 2 runs (20 atoms): 164 to 264 s each on 16 vCPUs (Intel Xeon).", "DD-RSH-CAM relaxation of the host's own cell in our DFT code (20 atoms): 129 s on 8 vCPUs (AMD EPYC).", "HSE06 single point of a reference in our DFT code (2 atoms): 10 s on 8 vCPUs (AMD EPYC).", "r²SCAN+rVV10 single point, with a search for lower states, in our DFT code, 4 runs (60 to 61 atoms): 60 to 101 s each on 8 vCPUs (AMD EPYC, Intel Xeon).", "r²SCAN+rVV10 single point of a reference in our DFT code (2 atoms): 19 s on 8 vCPUs (AMD EPYC)."]}